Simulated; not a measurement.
{"formula": "ErAgP2Se6", "space_group": "P-31c", "property": "large polarons", "method": {"name": "r²SCAN+rVV10, by Fröhlich's model and Feynman's solution of it, from the band masses, the Born charges and the vibrations at Γ, with the response to a field in r²SCAN", "program": "our DFT code", "known_error": "In our tests on six simple semiconductors and halides, the electrons' coupling lay within 20% of the value that follows from measurements in five (listed by Devreese, arXiv:cond-mat/0004497) and was half of it in CuCl (whose measured phonon we took from memory), and holes, edges of d or f bands and compounds of Pb, Bi or Po weren't tested; none of those tests used our PAW files with 4f in the core."}, "notes": ["Spin–orbit coupling is left out. Where an edge is made of the levels of Se, other than s levels, it can change that carrier's mass severalfold, and the other values change with the mass.", "With 4f held in the core, the band edges are those of the other electrons, and the real crystal may have a 4f level between them.", "Masses are in electron masses, at the polar phonons' energy from each band edge, and α is the Fröhlich coupling. The model leaves out short-range forces, which can trap a carrier whatever its α.", "Here k is in the reciprocal vectors of the cell that is given.", "The remaining notes are on the crystal's structure and ground state.", "Er is calculated as trivalent, with its 4f electrons held in the core, so their moment and levels are left out. Its PAW file is pslibrary's, regenerated with an added f projector that was set by agreement with VASP.", "r²SCAN+rVV10 puts Cu's and Ag's filled d levels too high, so such a compound's gap is typically 0.6 to 1.1 eV too narrow, and can close."], "caution": "Some of these results are doubtful; see the notes after them.", "values": {"electron_frohlich_coupling": null, "electron_polaron_binding_meV": null, "electron_polaron_mass_m_e": null, "hole_frohlich_coupling": null, "hole_polaron_binding_meV": null, "hole_polaron_mass_m_e": null, "mean_longitudinal_polar_phonon_meV": null}, "structure": {"cell": {"a": 6.567, "c": 13.478}, "sites": [["Ag", "2c", "1/3", "2/3", 0.25], ["Er", "2a", 0, 0, 0.25], ["P", "4f", "1/3", "2/3", 0.6663], ["Se", "12i", 0.0199, 0.3438, 0.6175]], "relaxed_in": "r²SCAN+rVV10", "starting_structure": "a calculated one from the Materials Project"}, "ground_state": {"method": "r²SCAN+rVV10", "program": "our DFT code", "energy_above_hull_meV_per_atom": 0, "magnetic_order_without_4f_moments": "none"}, "notes_on_the_results": {"notes": ["A polar vibration is so soft that the coupling depends on small errors in the forces. The lowest polar one lies at 20 cm⁻¹, and its kinetic energy is 51% Ag, 32% Se and 16% Er. Adding (2.5 meV)² to the square of each vibration's energy changes the coupling by more than our limit of 8%.", "ε∞ is 6.92 and ε₀ is 11.3, and 1/ε∞ − 1/ε₀, as a mean over directions, is 0.0529. The longitudinal polar modes that screen most lie between 4 and 56 meV. One mean stands for them only roughly. Of all this, only ε∞ counts as a value.", "Electrons, at a point near k = (0.62, −0.29, 0.11): the conductivity mass is 1.5, and α uses ⟨√m⟩² = 1.8. Summed over the polar modes, α is 2.43, and with a mean phonon of 13 meV the length √(ħ/2mω) is 12.6 Å. The polaron is bound by 33.7 meV, and its mass is 2.7. With the band's anisotropy, the coupling is taken to add to the polaron's mass as α = 2.96 would in a round band. None of these numbers for the electrons counts as a value, since they rest on that soft vibration.", "Holes, at a point near k = (0.2, 0.2, 0.17): the conductivity mass is 1.2, and α uses ⟨√m⟩² = 1.2. Summed over the polar modes, α is 2.02, and with a mean phonon of 14 meV the length √(ħ/2mω) is 15.3 Å. The polaron is bound by 28.1 meV, and its mass is 1.7. None of these numbers for the holes counts as a value, since they rest on that soft vibration."]}, "run_times": {"this_property": ["Our DFT code, r²SCAN+rVV10 finite-difference Γ-point phonons with their ground state (20 atoms, 32 k-points): 10 min on 16 vCPUs (Intel Xeon).", "Our DFT code, r²SCAN DFPT permittivity and Born charges with their ground state (20 atoms, 32 k-points, 256-point k-mesh for the field's response in a reduced basis): 11 min on 16 vCPUs (Intel Xeon).", "Our DFT code, r²SCAN+rVV10 single point with band energies, 2 runs (20 atoms, 32 k-points): 51 s (bands at 197 k-points) and 95 s (bands at 393 k-points) on 16 vCPUs (Intel Xeon).", "Our DFT code, r²SCAN+rVV10 single point with band energies, 2 runs (20 atoms, 32 k-points, bands at 1 k-point): 24 to 30 s each on 4 vCPUs (Intel Xeon).", "Together these used 6.3 vCPU-hours."]}}